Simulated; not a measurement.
{"formula": "Ba6Si2Bi", "space_group": "Immm", "property": "electric field gradients and quadrupole couplings", "method": {"name": "r²SCAN", "program": "dft", "known_error": "In our tests on 74 crystals, none a known magnet or with a U, 83 quadrupole couplings lay typically 10% from the measured ones, but small ones can be far off, and in four salts with nearly degenerate d orbitals Fe's Mössbauer splittings were mostly 1.6 to 3 times too large."}, "notes": ["The gradients are for atoms at rest. Vzz is the tensor's principal value of largest size. A coupling is the size of eQVzz/h, for the isotope's tabulated quadrupole moment Q (Stone, IAEA, INDC(NDS)-0833, 2021, and for Bi arXiv:2503.19488). A site's number counts its element's sites in the structure's order. The gradients are calculated with harder PAW data than usual, which can change the gradients at elements other than Bi by about a tenth.", "Spin–orbit coupling is left out, which can move the gradients at and beside Bi. In our tests it moved some heavy elements' by next to nothing, and Bi's in Bi₂Se₃ by over half.", "The gradients are those of the magnetic state, whose order, uneven filling of the orbitals or slight distortion can give a site a gradient or an asymmetry that the structure's symmetry forbids. Where it makes a site's atoms differ, the largest is given. An NQR line leaves out the hyperfine field of that order, which would split it."], "caution": "Some of these results are doubtful; see the notes after them.", "structure": {"cell": {"a": 10.938, "b": 11.558, "c": 11.922}, "sites": [["Ba", "8l", 0, 0.2866, 0.223], ["Ba", "8m", 0.201, 0, 0.1796], ["Ba", "8n", 0.2856, 0.3158, 0], ["Si", "4g", 0, 0.1083, 0], ["Si", "4i", 0, 0, 0.3969], ["Bi", "2b", 0, 0.5, 0.5], ["Bi", "2d", 0.5, 0, 0.5]], "relaxed_in": "r²SCAN", "starting_structure": "a calculated one from the Alexandria database"}, "values": {"sites": {"Ba1": {"Vzz_1e21_V_per_m2": 10.4, "asymmetry": 0.03, "isotope": "137Ba", "quadrupole_coupling_size_MHz": 59.5, "highest_NQR_line_MHz": 29.7}, "Ba2": {"Vzz_1e21_V_per_m2": 5.39, "asymmetry": 0.95, "isotope": "137Ba", "quadrupole_coupling_size_MHz": 30.8, "highest_NQR_line_MHz": 17.6}, "Ba3": {"Vzz_1e21_V_per_m2": -12.8, "asymmetry": 0.16, "isotope": "137Ba", "quadrupole_coupling_size_MHz": 72.8, "highest_NQR_line_MHz": 36.5}, "Si1": {"Vzz_1e21_V_per_m2": 3.0, "asymmetry": 0.82}, "Si2": {"Vzz_1e21_V_per_m2": -1.64, "asymmetry": 0.93}, "Bi1": {"Vzz_1e21_V_per_m2": 19.4, "asymmetry": 0.37, "Vzz_axis": "along b", "isotope": "209Bi", "quadrupole_coupling_size_MHz": 198, "highest_NQR_line_MHz": 32.6}, "Bi2": {"Vzz_1e21_V_per_m2": -28.4, "asymmetry": 0.31, "Vzz_axis": "along b", "isotope": "209Bi", "quadrupole_coupling_size_MHz": 290, "highest_NQR_line_MHz": 47.9}}}, "ground_state": {"method": "r²SCAN", "program": "dft", "energy_above_hull_meV_per_atom": 54, "magnetic_order": "ferromagnetic", "kind_of_order_is_decided_in_this_method": false}, "notes_on_the_results": {"notes": ["By Löwdin's projections, Bi1's p orbital along the axis of Vzz holds 1.30 electrons, and the two across it 1.35 each on average; Bi2's p orbital along the axis of Vzz holds 1.34 electrons, and the two across it 1.29 each on average. These counts move charge from anions to cations, so they compare only between sites with like neighbours, and to about 0.03 electron. In our tests an imbalance of under 0.2 electron followed the gradient poorly.", "At Ba1, Ba2, Ba3, Si1 and Si2, a coarser mesh of k-points may change the gradient by up to a quarter, or by 0.04 × 10²¹ V/m² where it is small.", "Where the asymmetry is near 1, Vzz's sign and axis say little.", "The remaining notes are on the crystal's structure and ground state.", "The magnetic order is undecided, since the lowest states are too close to rank with confidence. DFT often gives a metal weak moments that the real one lacks, so this one's may not be real."]}, "run_times": {"this_property": ["r²SCAN single point with electric field gradients, 2 runs (18 atoms, spin-polarised, 800 eV cutoff): 2.5 min (5×5×5 k-mesh) and 4.0 min (256 k-points) on 16 vCPUs (AMD EPYC).", "r²SCAN single point (18 atoms, 5×5×5 k-mesh, spin-polarised): 76 s on 16 vCPUs (AMD EPYC).", "Together these used 2.1 vCPU-hours."]}}